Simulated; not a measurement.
{"formula": "Na2CdGe2S6", "space_group": "Cc", "property": "Raman spectrum", "method": {"name": "harmonic modes at Γ, from force constants, Born charges and Raman tensors by perturbation theory in r²SCAN, with Placzek's formula for a powder's areas at 532 nm and 300 K, off resonance", "program": "The DFT code, with our own scripts for the modes, their symmetries and their areas", "known_error": "In our tests on 40 insulators, half of 110 measured Raman lines were met within 1.4%, and nine in ten within 7%; the line of largest area was the one that is measured strongest in 8 of 10 crystals (whose spectra we took from memory), and no efficiency was set against a measured one."}, "notes": ["Strongest means of largest area. Widths aren't calculated, and a narrow line may stand taller.", "Only a few kinds of bond are examined in naming a mode's motion, so it may also stretch others.", "Stability away from Γ wasn't calculated.", "The remaining notes are on the crystal's structure and ground state.", "The gap in r²SCAN is typically 20 to 30% too narrow, by our tests."], "caution": "Some of these results are doubtful; see the notes after them.", "structure": {"cell": {"a": 7.338, "b": 12.692, "c": 11.657, "beta": 98.74}, "sites": [["Na", "4a", 0, 0.0091, 0], ["Na", "4a", 0.109, 0.3001, 0.6366], ["Cd", "4a", 0.1693, 0.2503, 0.2895], ["Ge", "4a", 0.0419, 0.6385, 0.512], ["Ge", "4a", 0.3565, 0.0234, 0.7637], ["S", "4a", 0.0962, 0.0553, 0.2746], ["S", "4a", 0.1125, 0.4327, 0.8468], ["S", "4a", 0.304, 0.3417, 0.1265], ["S", "4a", 0.3497, 0.1864, 0.8159], ["S", "4a", 0.3707, 0.2804, 0.485], ["S", "4a", 0.3908, -0.0012, 0.575]], "relaxed_in": "r²SCAN", "starting_structure": "a measured one from the Crystallography Open Database"}, "values": {"lines_allowed_by_symmetry": 63, "strongest_line_cm-1": 325, "strongest_line_percent_of_area": 25, "strongest_line_efficiency_1e-9_per_cm_per_sr": 470, "total_efficiency_1e-9_per_cm_per_sr": 1900, "lines": [{"frequency_cm-1": 36, "symmetry": "A″", "area_percent_of_strongest": null, "kinetic_energy_and_motion": "Cd 37%, S 33%, Ge 16%"}, {"frequency_cm-1": 46, "symmetry": "A′", "area_percent_of_strongest": null, "kinetic_energy_and_motion": "Cd 48%, S 29%, Ge 16%"}, {"frequency_cm-1": 55, "symmetry": "A″", "area_percent_of_strongest": "<1", "kinetic_energy_and_motion": "S 45%, Ge 24%, Na 20%"}, {"frequency_cm-1": 61, "symmetry": "A″", "area_percent_of_strongest": 6, "kinetic_energy_and_motion": "Cd 65%, S 20%"}, {"frequency_cm-1": 64, "symmetry": "A′", "area_percent_of_strongest": 11, "kinetic_energy_and_motion": "S 41%, Na 25%, Ge 23%"}, {"frequency_cm-1": 69, "symmetry": "A′", "area_percent_of_strongest": 1, "kinetic_energy_and_motion": "Cd 35%, S 34%, Ge 19%"}, {"frequency_cm-1": 76, "symmetry": "A″", "area_percent_of_strongest": 11, "kinetic_energy_and_motion": "Cd 39%, S 33%, Na 24%"}, {"frequency_cm-1": 77, "symmetry": "A′", "area_percent_of_strongest": 7, "kinetic_energy_and_motion": "Cd 35%, S 33%, Na 25%"}, {"frequency_cm-1": 77, "symmetry": "A″", "area_percent_of_strongest": 3, "kinetic_energy_and_motion": "Na 36%, S 24%, Cd 23%"}, {"frequency_cm-1": 82, "symmetry": "A′", "area_percent_of_strongest": 16, "kinetic_energy_and_motion": "S 34%, Na 28%, Cd 26%"}, {"frequency_cm-1": 83, "symmetry": "A″", "area_percent_of_strongest": 2, "kinetic_energy_and_motion": "Na 39%, S 38%, Cd 16%"}, {"frequency_cm-1": 84, "symmetry": "A′", "area_percent_of_strongest": 2, "kinetic_energy_and_motion": "Na 61%, S 23%"}, {"frequency_cm-1": 92, "symmetry": "A″", "area_percent_of_strongest": 1, "kinetic_energy_and_motion": "Na 58%, S 27%"}, {"frequency_cm-1": 96, "symmetry": "A′", "area_percent_of_strongest": 2, "kinetic_energy_and_motion": "S 47%, Cd 20%, Ge 18%"}, {"frequency_cm-1": 102, "symmetry": "A″", "area_percent_of_strongest": "<1", "kinetic_energy_and_motion": "S 42%, Ge 32%, Na 17%"}, {"frequency_cm-1": 103, "symmetry": "A′", "area_percent_of_strongest": 2, "kinetic_energy_and_motion": "Na 68%, S 20%"}, {"frequency_cm-1": 105, "symmetry": "A″", "area_percent_of_strongest": 2, "kinetic_energy_and_motion": "S 40%, Ge 34%, Na 23%"}, {"frequency_cm-1": 114, "symmetry": "A′", "area_percent_of_strongest": 6, "kinetic_energy_and_motion": "S 33%, Na 32%, Ge 30%"}, {"frequency_cm-1": 114, "symmetry": "A′", "area_percent_of_strongest": 9, "kinetic_energy_and_motion": "S 40%, Ge 31%, Na 24%"}, {"frequency_cm-1": 114, "symmetry": "A″", "area_percent_of_strongest": 5, "kinetic_energy_and_motion": "S 66%, Ge 18%"}, {"frequency_cm-1": 124, "symmetry": "A″", "area_percent_of_strongest": "<1", "kinetic_energy_and_motion": "Na 60%, Ge 19%, S 18%"}, {"frequency_cm-1": 134, "symmetry": "A′", "area_percent_of_strongest": 16, "kinetic_energy_and_motion": "S 43%, Na 36%, Ge 15%"}, {"frequency_cm-1": 136, "symmetry": "A″", "area_percent_of_strongest": "<1", "kinetic_energy_and_motion": "Na 50%, S 33%, Ge 15%"}, {"frequency_cm-1": 137, "symmetry": "A′", "area_percent_of_strongest": 2, "kinetic_energy_and_motion": "Na 58%, S 35%"}, {"frequency_cm-1": 144, "symmetry": "A′", "area_percent_of_strongest": 2, "kinetic_energy_and_motion": "S 52%, Na 41%"}, {"frequency_cm-1": 144, "symmetry": "A″", "area_percent_of_strongest": "<1", "kinetic_energy_and_motion": "Ge 52%, S 36%"}, {"frequency_cm-1": 148, "symmetry": "A″", "area_percent_of_strongest": "<1", "kinetic_energy_and_motion": "Na 60%, S 28%"}, {"frequency_cm-1": 151, "symmetry": "A″", "area_percent_of_strongest": 1, "kinetic_energy_and_motion": "Na 47%, S 39%"}, {"frequency_cm-1": 152, "symmetry": "A′", "area_percent_of_strongest": 3, "kinetic_energy_and_motion": "Na 45%, S 30%, Ge 23%"}, {"frequency_cm-1": 157, "symmetry": "A″", "area_percent_of_strongest": 1, "kinetic_energy_and_motion": "S 68%, Na 24%"}, {"frequency_cm-1": 160, "symmetry": "A′", "area_percent_of_strongest": 3, "kinetic_energy_and_motion": "S 63%, Na 22%"}, {"frequency_cm-1": 172, "symmetry": "A′", "area_percent_of_strongest": 5, "kinetic_energy_and_motion": "S 46%, Ge 26%, Na 21%"}, {"frequency_cm-1": 177, "symmetry": "A″", "area_percent_of_strongest": 4, "kinetic_energy_and_motion": "S 40%, Ge 39%"}, {"frequency_cm-1": 193, "symmetry": "A′", "area_percent_of_strongest": 1, "kinetic_energy_and_motion": "S 49%, Ge 28%, Na 21%"}, {"frequency_cm-1": 195, "symmetry": "A″", "area_percent_of_strongest": 2, "kinetic_energy_and_motion": "S 59%, Na 30%"}, {"frequency_cm-1": 202, "symmetry": "A′", "area_percent_of_strongest": 2, "kinetic_energy_and_motion": "S 72%, Na 24%"}, {"frequency_cm-1": 206, "symmetry": "A″", "area_percent_of_strongest": 2, "kinetic_energy_and_motion": "S 67%, Na 19%"}, {"frequency_cm-1": 207, "symmetry": "A′", "area_percent_of_strongest": 3, "kinetic_energy_and_motion": "S 44%, Ge 37%"}, {"frequency_cm-1": 208, "symmetry": "A″", "area_percent_of_strongest": 3, "kinetic_energy_and_motion": "S 65%, Na 23%"}, {"frequency_cm-1": 235, "symmetry": "A″", "area_percent_of_strongest": "<1", "kinetic_energy_and_motion": "S 86%"}, {"frequency_cm-1": 235, "symmetry": "A′", "area_percent_of_strongest": 2, "kinetic_energy_and_motion": "S 86%"}, {"frequency_cm-1": 242, "symmetry": "A′", "area_percent_of_strongest": "<1", "kinetic_energy_and_motion": "S 86%"}, {"frequency_cm-1": 243, "symmetry": "A″", "area_percent_of_strongest": 1, "kinetic_energy_and_motion": "S 84%"}, {"frequency_cm-1": 263, "symmetry": "A′", "area_percent_of_strongest": 10, "kinetic_energy_and_motion": "S 86%"}, {"frequency_cm-1": 270, "symmetry": "A″", "area_percent_of_strongest": 5, "kinetic_energy_and_motion": "S 85%"}, {"frequency_cm-1": 278, "symmetry": "A′", "area_percent_of_strongest": 40, "kinetic_energy_and_motion": "S 89%"}, {"frequency_cm-1": 280, "symmetry": "A″", "area_percent_of_strongest": 9, "kinetic_energy_and_motion": "S 88%"}, {"frequency_cm-1": 325, "symmetry": "A′", "area_percent_of_strongest": 100, "kinetic_energy_and_motion": "S 85%; stretches Ge–S"}, {"frequency_cm-1": 329, "symmetry": "A″", "area_percent_of_strongest": 1, "kinetic_energy_and_motion": "S 81%, Ge 19%; stretches Ge–S"}, {"frequency_cm-1": 338, "symmetry": "A′", "area_percent_of_strongest": 9, "kinetic_energy_and_motion": "S 83%, Ge 17%; stretches Ge–S"}, {"frequency_cm-1": 342, "symmetry": "A″", "area_percent_of_strongest": 3, "kinetic_energy_and_motion": "S 83%, Ge 17%; stretches Ge–S"}, {"frequency_cm-1": 349, "symmetry": "A′", "area_percent_of_strongest": 4, "kinetic_energy_and_motion": "S 71%, Ge 29%; stretches Ge–S"}, {"frequency_cm-1": 368, "symmetry": "A″", "area_percent_of_strongest": "<1", "kinetic_energy_and_motion": "S 82%, Ge 18%; stretches Ge–S"}, {"frequency_cm-1": 375, "symmetry": "A″", "area_percent_of_strongest": 7, "kinetic_energy_and_motion": "S 81%, Ge 19%; stretches Ge–S"}, {"frequency_cm-1": 376, "symmetry": "A′", "area_percent_of_strongest": 6, "kinetic_energy_and_motion": "S 96%; stretches Ge–S"}, {"frequency_cm-1": 390, "symmetry": "A″", "area_percent_of_strongest": 3, "kinetic_energy_and_motion": "S 72%, Ge 27%; stretches Ge–S"}, {"frequency_cm-1": 391, "symmetry": "A′", "area_percent_of_strongest": 5, "kinetic_energy_and_motion": "S 73%, Ge 27%; stretches Ge–S"}, {"frequency_cm-1": 412, "symmetry": "A′", "area_percent_of_strongest": 9, "kinetic_energy_and_motion": "S 66%, Ge 34%; stretches Ge–S"}, {"frequency_cm-1": 413, "symmetry": "A″", "area_percent_of_strongest": 2, "kinetic_energy_and_motion": "S 73%, Ge 27%; stretches Ge–S"}, {"frequency_cm-1": 416, "symmetry": "A′", "area_percent_of_strongest": 21, "kinetic_energy_and_motion": "S 70%, Ge 30%; stretches Ge–S"}, {"frequency_cm-1": 424, "symmetry": "A″", "area_percent_of_strongest": 4, "kinetic_energy_and_motion": "S 63%, Ge 36%; stretches Ge–S"}, {"frequency_cm-1": 430, "symmetry": "A″", "area_percent_of_strongest": 5, "kinetic_energy_and_motion": "S 64%, Ge 35%; stretches Ge–S"}, {"frequency_cm-1": 430, "symmetry": "A′", "area_percent_of_strongest": 16, "kinetic_energy_and_motion": "S 65%, Ge 35%; stretches Ge–S"}], "optical_modes_by_where_symmetry_allows_them": {"Raman and infrared": "31A′ + 32A″"}, "mean_electronic_permittivity": 4.38}, "ground_state": {"method": "r²SCAN", "program": "dft", "energy_above_hull_meV_per_atom": 0, "magnetic_order": "none"}, "notes_on_the_results": {"notes": ["Its lines under 50 cm⁻¹ aren't counted among the strongest, in the shares or in the efficiencies. They lie close to the laser's own line, and their areas go nearly as the inverse square of an unsure frequency. As calculated, and in percent of the strongest line above 50 cm⁻¹, those areas are 10 at 36 and 7 at 46 cm⁻¹.", "In the vibration at 325 cm⁻¹, with the largest move of an atom taken as 0.1 Å, the first-order changes of length include +0.01 to +0.09 Å for Ge–S (2.16 to 2.29 Å long, and changing most at 2.27), −0.03 to +0.03 Å for Cd–S (2.53 to 2.55 Å long) and −0.05 to +0.01 Å for Na–S (2.81 to 3.27 Å long, and changing most at 2.87).", "For the three strongest lines above 50 cm⁻¹, the sites with at least 15% of the kinetic energy are: S6 (40%) and S2 (22%) in the A′ line at 325 cm⁻¹; S1 (47%) and S4 (34%) in the A′ line at 278 cm⁻¹; S1 (58%) and Ge2 (25%) in the A′ line at 416 cm⁻¹. An element's sites are numbered in the structure's order.", "With a least direct gap of only 2.80 eV in r²SCAN, the Raman strengths are rough, and in our test a gap of 1.2 eV gave ZnO the wrong strongest line. They grow fast as a gap narrows, so any error in the gap shows in them, and a laser of 2.33 eV that is near the real gap, or above it, gives other strengths, by resonance.", "Polar modes are given at their transverse frequencies, with only the Raman area that is scattered within about 15 cm⁻¹ of those. Their longitudinal and oblique waves scatter at other frequencies, up to 448 cm⁻¹, and are left out of the lines, the total and the shares."]}, "run_times": {"this_property": ["r²SCAN DFPT Γ-point phonons, permittivity and Born charges with their ground state (22 atoms, 30 k-points, further k-points of its own for the field's response): 86 s on 16 vCPUs (AMD EPYC).", "r²SCAN DFPT Raman tensors and χ⁽²⁾ with their ground state (22 atoms, 32 k-points, further k-points of its own for the field's response): 6.2 min on 16 vCPUs (AMD EPYC).", "Together these used 2.0 vCPU-hours."]}}